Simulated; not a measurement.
{"formula": "Rb2KPbF8", "space_group": "P2/m", "property": "magnetic ground state among collinear orders", "method": {"name": "r²SCAN", "program": "dft", "known_error": "On insulators without a U in our tests, it told rightly whether a magnet has a net moment or is an antiferromagnet in 124 of 135, missed measured ordered moments by 0.4 μB on average, and gave an order to 9 of 22 that really have none. Its competing phases and elements may have used any of our builds. Put on one zero, their energies agreed within 0.13 meV per atom in nine of ten, but about one magnetic run in fifty ended in another state."}, "notes": ["The moments are spins alone, and a site's is that within a sphere whose radius is about 0.4 of its atom's shortest bond.", "A label such as F1 counts that element's sites, in the structure's order.", "The values with spin–orbit coupling rest on a further run, with no atom moved and the spins started along c. All the others leave it out.", "Where the moments lie on non-metals, the gap in r²SCAN can be far narrower than a hybrid functional's."], "caution": "Some of these results are doubtful; see the notes after them.", "values": {"magnetic_order": "ferromagnetic", "kind_of_order_is_decided_in_this_method": false, "net_moment_μB_per_formula_unit": 1.0, "magnetisation_T": 0.05, "site_moments_μB": {"F1": 0.48}, "with_spin_orbit": {"sizes_of_spin_moments_μB": {"F": {"from": 0.0, "to": 0.48}}, "net_spin_moment_μB_per_formula_unit": 1.0}, "without_it_on_the_same_k_points": {"sizes_of_spin_moments_μB": {"F": {"from": 0.0, "to": 0.48}}, "net_spin_moment_μB_per_formula_unit": 1.0}}, "structure": {"cell": {"a": 4.975, "b": 8.099, "c": 5.867, "beta": 95.9}, "sites": [["Rb", "2i", 0, 0.2569, 0], ["K", "1g", 0.5, 0, 0.5], ["Pb", "1h", 0.5, 0.5, 0.5], ["F", "2m", 0.0109, 0, 0.6686], ["F", "2n", 0.125, 0.5, 0.311], ["F", "4o", 0.4213, 0.3066, 0.7207]], "relaxed_in": "r²SCAN", "starting_structure": "a calculated one from the Alexandria database"}, "ground_state": {"method": "r²SCAN", "program": "dft", "energy_above_hull_meV_per_atom": 50}, "notes_on_the_results": {"notes": ["The lowest orders that were compared lie within 1 meV per magnetic atom of each other, so in this method the crystal would order only below about 10 K, if at all, unless other pairs of spins couple more strongly.", "The magnetic order is undecided, since the lowest states are too close to rank with confidence. One of them has opposed spins and no net moment, and the values are for another.", "This is the lowest state found from 17 collinear starts. With the full k-points, and relaxed only where that promised a gain, the best other state, in which the share of F1–F1 pairs that are opposed is none at 3.90 Å, all at 4.97 Å and all at 8.10 Å, lies within 0.1 meV per magnetic atom of it. The atoms that count as magnetic here are 1/4 of the F."]}}